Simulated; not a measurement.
{"formula": "BaHgSe2", "space_group": "Pmc2_1", "property": "relaxed structure and ground state", "method": {"name": "AM05", "program": "VASP 6.6.1", "in_general": "The crystal is relaxed with density functional theory in VASP, a plane-wave PAW code, using AM05, a GGA functional, with spin. DFT starts from a learned potential's guess (PET-MAD or PET-OMat) where that lies near the starting structure, and from the starting structure too where the guess goes far. A few collinear magnetic orders are tried wherever a moment survives, and the relaxation keeps the starting symmetry unless such an order lowers it. All this is at 0 K, for perfectly ordered crystals, without zero-point energy, spin–orbit coupling, a Hubbard U or long-range dispersion forces. VASP gives the energies, forces and stresses, and our own optimiser moves the atoms and the cell, with the stress corrected for the finite cutoff."}, "structure": {"cell": {"a": 4.382, "b": 14.845, "c": 7.599}, "sites": [["Ba", "2a", 0, 0.1004, 0], ["Ba", "2a", 0, 0.3909, 0.3206], ["Hg", "2b", 0.5, 0.1426, 0.5105], ["Hg", "2b", 0.5, 0.352, 0.8389], ["Se", "2a", 0, 0.2257, 0.6213], ["Se", "2b", 0.5, 0.0169, 0.2752], ["Se", "2b", 0.5, 0.2601, 0.1102], ["Se", "2b", 0.5, 0.4709, 0.6107]], "relaxed_in": "AM05", "starting_structure": "a measured one from the Crystallography Open Database", "before_relaxation": {"space_group": "Pmc2_1", "cell": {"a": 4.358, "b": 14.881, "c": 7.59}, "sites": [["Ba", "2a", 0, 0.1017, 0], ["Ba", "2a", 0, 0.3917, 0.322], ["Hg", "2b", 0.5, 0.1423, 0.5058], ["Hg", "2b", 0.5, 0.3504, 0.8371], ["Se", "2a", 0, 0.2247, 0.6183], ["Se", "2b", 0.5, 0.0166, 0.2766], ["Se", "2b", 0.5, 0.2608, 0.1106], ["Se", "2b", 0.5, 0.4703, 0.612]]}}, "values": {"volume_Å3_per_atom": 30.9, "density_g_per_cm3": 6.66, "formation_energy_eV_per_atom": -1.169, "band_gap_eV": 0.91, "least_direct_gap_eV": 0.95, "magnetic_order": "none"}, "measured": ["Measured at 153 K: a = 4.358 Å, b = 14.881 Å and c = 7.590 Å (Li et al., Journal of the American Chemical Society, 2016; COD 4125072). The relaxed volume is 0.4% larger. In the measured cell, the relaxed fractional coordinates put every atom within 0.04 Å of its measured place."], "notes_on_the_results": {"notes": ["Relaxed BaHgSe₂: space group Pmc2_1, 16 atoms in the primitive cell, 30.90 Å³ per atom, 6.66 g/cm³", "Neighbours: Ba1 has 7 Se at 3.27 to 3.43 Å. Ba2 has 7 Se at 3.33 to 3.40 Å. Hg1 has 4 Se (1 at 2.58, 2 at 2.65 and 1 at 3.11 Å) [HgSe₄, with angles of 84, 99, 111 and 124°; 1 more Se at 3.51 Å]. Hg2 has 5 Se (2 at 2.47, 2 at 3.32 and 1 at 3.34 Å, the nearest two 168° apart). Se1 has 4 Hg (2 at 2.65 and 2 at 3.32 Å, the nearest two 111° apart) and 2 Ba at 3.35 and 3.43 Å. Se2 and Se4 have 2 Hg (1 at 2.47 to 2.58 and 1 at 3.11 to 3.34 Å) and 4 Ba at 3.27 to 3.40 Å. Se3 has 1 Hg at 2.47 Å and 4 Ba (2 at 3.33 and 2 at 3.34 Å). The shortest Hg–Hg distance is 3.99 Å.", "Formation energy: −1.169 eV per atom, from bcc Ba (space group Im-3m), solid Hg (space group R-3m) and trigonal Se (space group P3_121).", "Magnetism: no moments survive from a start with parallel spins.", "Band gap (AM05): 0.91 eV, indirect, from a point near k = (0.05, 0, 0) to the zone-boundary point k = (0, 0.5, 0). At their nearest, the two edges' k-points lie 0.22 Å⁻¹ apart. The least direct gap is 0.95 eV, at the zone-boundary point k = (0, 0.5, 0). Here k is in the reciprocal axes of the conventional cell."]}, "run_times": {"this_calculation": ["VASP, AM05 single point, 2 runs (16 atoms): 99 s (12 k-points, spin-polarised, light settings) and 2.4 min (40 k-points) on 32 vCPUs (AMD EPYC).", "The learned potential PET-OMat, finite-difference Hessian to precondition DFT's relaxation (16 atoms): 10 s on 4 vCPUs (AMD EPYC).", "VASP, AM05 relaxation (16 atoms, 12 k-points, 3 steps): 2.9 min on 32 vCPUs (AMD EPYC).", "VASP, AM05 single point with band energies (16 atoms, 24 k-points, bands at 59 k-points): 3.8 min on 32 vCPUs (AMD EPYC).", "Together these used 5.7 vCPU-hours."]}}